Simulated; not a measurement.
{"formula": "Sc7P3", "space_group": "P6_3mc", "property": "phonon-limited electrical resistivity", "method": {"name": "An attempt at harmonic phonons and their coupling to each spin's electrons by linear response in PBEsol, without spin–orbit coupling", "program": "dft", "known_error": "It leaves out magnons and disorder of the spins, and in our tests it gave 0.24 to 0.79 times the measured resistivities of seven magnets that are ordered at 300 K, and Fe's current a polarisation of 21%, against 77% measured in a film (arXiv:2412.20531)."}, "notes": ["It's in PBEsol since we don't run r²SCAN's linear response on magnets."], "caution": "The crystal's structure or ground state is in some doubt; see the notes after the results.", "structure": {"cell": {"a": 8.97, "c": 5.675}, "sites": [["Sc", "2b", "1/3", "2/3", 0], ["Sc", "6c", 0.1237, 0.8763, 0.1715], ["Sc", "6c", 0.4651, 0.5349, 0.4356], ["P", "6c", 0.1915, 0.8085, 0.728]], "relaxed_in": "r²SCAN", "starting_structure": "a calculated one from the Materials Project"}, "values": {"resistivity_300K_microohm_cm": null}, "ground_state": {"method": "r²SCAN", "program": "dft", "energy_above_hull_meV_per_atom": 9, "magnetic_order": "ferromagnetic", "kind_of_order_is_decided_in_this_method": false}, "notes_on_the_results": {"notes": ["No value is given. PBEsol loses its moments, so the response would be of another state than the ground state's. Either state may be the real one.", "The remaining notes are on the crystal's structure and ground state.", "The magnetic order is undecided, since a rougher run with opposed spins, which are slight within the atomic spheres, ended near or below parallel spins and wasn't followed up. DFT often gives a metal weak moments that the real one lacks, so this one's may not be real."]}, "run_times": {"this_property": ["PBEsol single point, 2 runs (20 atoms): 33 s (36 k-points, spin-polarised) and 39 s (324 k-points) on 4 vCPUs (AMD EPYC).", "PBEsol single point (20 atoms, 324 k-points, spin-polarised): 29 s on 16 vCPUs (AMD EPYC).", "PBEsol relaxation (20 atoms, 175 k-points, 6 steps): 17 s on 16 vCPUs (AMD EPYC).", "Together these used 17 vCPU-minutes."]}}